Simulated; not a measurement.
{"material": "amorphous SiO₂/largely crystalline HfO₂ with an oxide layer of 50% In and 50% Sc", "family": "dipole layers between amorphous silica and largely crystalline hafnia", "design": {"dopant": "In", "codopant": "Sc", "share": 50}, "added_cations_1e14_per_cm2": {"In": 3.63, "Sc": 3.63}, "method": "Learned potentials made this structure. NEP89 quenched the two films, and PET-MAD relaxed them, and then, with every mass set to 25 u, melted the middle of the stack at 5000 K, held it at 3200 K for 4.5 ps, cooled it to 1400 K in 9 ps and then to 100 K, and relaxed it. r²SCAN at 500 eV (PAW, Γ point, dipole correction) then relaxed it for up to 12 steps, towards 0.12 eV/Å. Atoms tagged 0 stayed where the potentials put them, and those tagged 2 moved as one body. The undoped stacks' and crystalline oxides' values were calculated beforehand in the DFT code, with the same PAW files. A threshold shift is the vacuum step of a blank, which is the same stack with a layer of HfO₂, less this stack's.", "check_against_measurements": "This method missed its check: for six elements, differences between mean shifts were 0.32 V off, where 0.25 was allowed and predicting no change gives 0.44. That supports a large change's direction, and not its size. The other quantities are unchecked. No measured shift was compared for In. Measured with Sc alone, in other stacks: −0.05 V for a whole film of its oxide, with fixed charge taken out (Adachi et al., ECS Transactions 11(4), 157, 2007).", "limits": "There is no silicon channel, gate metal or fixed charge, and the layer was put at the interface by hand. The potentials have no explicit long-range electrostatics. PET-MAD's energies favour large dipoles more than r²SCAN's do, so it probably exaggerates differences between layers. The slab's free faces can set its gap. The melt's height is fixed by an assumed volume for each oxide, which the added thickness mostly repeats.", "note": "This is one small glass. Its step scatters from glass to glass by 0.6 to 1.2 V, depending on the layer, so only the mean of many is a prediction. A state's shares are as the DFT code divides it among the atoms, and another division would give other shares.", "zero_of_the_shifts": "The blank only adds HfO₂ to HfO₂, which should shift nothing, yet its vacuum step lies 0.26 ± 0.05 V from that of the stack with no layer, for an unknown cause. So the zero of these shifts is unsure by about that much, and those from the blank were mostly more negative than the measured ones. This layer's mean shift is negative from the blank and positive from the stack with no layer, so the calculation doesn't show which way it moves a threshold.", "threshold_shift_of_all_cells_V": {"mean": -0.08, "standard_error": 0.066, "cells": 127, "mean_from_the_stack_with_no_layer": 0.192}, "r2SCAN": {"vacuum_step_hafnia_less_silica_eV": -1.003, "slab_gap_eV": 3.565, "highest_filled_state_shares": {"O": 0.96, "Si": 0.0, "Hf": 0.04, "In": 0.0, "Sc": 0.0}, "lowest_empty_state_shares": {"O": 0.53, "Si": 0.04, "Hf": 0.05, "In": 0.26, "Sc": 0.12}, "threshold_shift_V": -0.827, "largest_force_left_eV_per_angstrom": 0.437, "dopants": {"In": {"effective_coordination_number": 4.9, "oxygen_bond_angstrom": 2.129, "share_of_its_oxygens_on_Si": 0.38, "share_of_its_oxygens_on_Hf": 0.71}, "Sc": {"effective_coordination_number": 5.27, "oxygen_bond_angstrom": 2.09, "share_of_its_oxygens_on_Si": 0.25, "share_of_its_oxygens_on_Hf": 0.85}}, "Si_O_Si_bridges": 42, "oxygens_on_one_Si": 12, "O_O_bonds": 0}, "structure_from_the_learned_potentials": {"cell_angstrom": [10.5, 10.5, 29.0], "elements": "O O Si O O Si O O O O Si Si O Si O O Si Si Si O Si O O O Si Si O O O O Si Si O O O O Si O O O O O Si O Si Si O Si O O O O Si O O O O O O O O Si O Si Si Si O O Si O O O O O Hf O O O O O O Hf Hf Hf Hf O Hf Hf O O O O O O O Hf O Hf O O O O O O Hf O Hf Hf O O Hf O Hf O O O O O Hf Hf Hf O O Hf O O O Hf O O O Hf Hf O O Hf O O O O Hf Hf O O In Sc Sc Sc In O O O O O O Sc O O O In O O O In", "tags": "10011100110111100111001010010100011010000001010000110001011001111111010121122121211112211111222221211221122211222122111111112222111221221211222211111111111111111111", "positions_angstrom": [[4.192, 4.432, 14.068], [4.109, 6.675, 7.5], [1.584, 4.051, 8.023], [9.002, 8.612, 11.994], [5.313, 5.91, 11.926], [0.866, 4.87, 12.445], [2.352, 7.379, 5.747], [8.678, 5.124, 7.64], [2.898, 2.029, 10.115], [8.931, 3.272, 9.717], [1.629, 8.667, 6.468], [5.409, 5.435, 13.53], [1.819, 0.468, 14.299], [1.269, 9.059, 9.57], [6.143, 9.595, 12.431], [1.655, 8.47, 8.094], [7.398, 9.168, 8.556], [2.959, 10.071, 13.65], [9.095, 9.804, 10.877], [3.689, 9.186, 14.883], [3.836, 0.393, 6.325], [2.869, 3.189, 7.555], [1.188, 7.928, 10.727], [0.127, 3.354, 7.859], [1.446, 7.841, 12.325], [7.943, 5.652, 6.276], [7.91, 9.407, 5.456], [10.049, 5.003, 11.413], [6.96, 10.434, 7.636], [2.487, 10.064, 9.858], [5.672, 6.67, 7.92], [6.789, 10.482, 6.016], [5.194, 10.15, 5.775], [10.325, 9.788, 9.791], [4.045, 0.599, 12.974], [5.534, 3.272, 6.682], [9.31, 8.644, 13.606], [0.074, 8.82, 5.98], [6.182, 8.06, 8.616], [6.534, 6.389, 6.589], [7.602, 4.289, 5.404], [2.514, 9.981, 6.073], [3.943, 3.288, 6.326], [4.911, 0.393, 10.413], [9.007, 8.393, 6.182], [5.352, 0.428, 11.966], [3.984, 0.674, 7.931], [2.973, 6.073, 6.494], [8.116, 2.613, 7.307], [3.692, 1.853, 5.571], [8.704, 3.15, 12.459], [1.932, 4.398, 9.567], [9.042, 3.619, 8.155], [3.614, 4.779, 5.672], [7.008, 1.477, 5.371], [1.702, 6.27, 12.538], [8.846, 6.849, 5.629], [0.253, 4.546, 13.904], [7.274, 4.714, 10.936], [8.65, 8.45, 7.781], [5.913, 5.393, 8.888], [3.582, 0.688, 9.518], [9.058, 0.671, 11.695], [8.741, 4.044, 11.108], [2.87, 3.57, 10.593], [5.725, 5.039, 10.553], [0.418, 8.312, 13.527], [4.456, 3.998, 10.564], [7.038, 2.917, 6.141], [7.744, 9.657, 10.013], [1.665, 5.462, 7.245], [6.227, 1.767, 12.334], [0.578, 5.983, 23.623], [6.969, 9.65, 19.613], [0.304, 2.66, 18.485], [8.218, 7.724, 21.614], [5.498, 0.729, 21.809], [6.66, 7.466, 18.261], [8.263, 2.473, 23.568], [3.924, 5.93, 19.943], [0.573, 2.483, 23.628], [2.102, 0.937, 16.245], [2.532, 7.867, 16.236], [8.162, 7.947, 19.519], [10.358, 5.942, 18.17], [0.571, 9.486, 23.629], [6.97, 4.224, 23.195], [5.549, 9.218, 18.192], [9.444, 9.509, 19.769], [3.8, 3.935, 17.648], [1.282, 4.658, 18.762], [9.481, 6.296, 19.863], [8.218, 4.222, 21.61], [8.263, 9.469, 23.574], [5.498, 4.229, 21.805], [1.72, 7.734, 23.2], [0.248, 0.731, 21.812], [7.939, 3.25, 16.901], [2.968, 7.74, 21.613], [2.079, 6.042, 15.808], [8.499, 2.457, 15.066], [8.218, 0.721, 21.616], [5.498, 7.732, 21.807], [6.882, 2.722, 18.672], [3.075, 4.14, 19.51], [0.246, 7.734, 21.813], [4.382, 2.48, 22.095], [6.969, 7.724, 23.198], [1.258, 2.738, 16.533], [3.744, 2.134, 15.629], [1.718, 0.734, 23.203], [8.268, 5.968, 23.569], [9.634, 2.478, 22.097], [9.46, 2.199, 19.942], [5.822, 2.477, 23.623], [3.014, 9.485, 23.573], [9.503, 4.119, 17.858], [8.83, 1.3, 17.532], [4.993, 2.265, 17.726], [7.879, 1.049, 19.373], [8.052, 1.366, 13.236], [6.485, 0.832, 14.66], [1.363, 7.366, 18.082], [2.675, 0.623, 19.558], [2.969, 4.232, 21.609], [3.019, 5.984, 23.564], [3.016, 2.487, 23.571], [9.636, 5.978, 22.096], [1.782, 2.457, 19.821], [1.693, 9.392, 19.722], [3.954, 8.053, 17.564], [9.632, 9.481, 22.1], [6.967, 0.724, 23.2], [4.291, 9.533, 19.863], [5.825, 5.978, 23.619], [4.386, 5.981, 22.091], [4.296, 2.387, 19.784], [0.248, 4.229, 21.811], [6.055, 3.126, 16.222], [9.213, 7.689, 17.611], [1.723, 4.231, 23.198], [4.381, 9.481, 22.098], [5.82, 9.477, 23.626], [2.969, 0.738, 21.616], [8.724, 4.504, 14.184], [0.364, 9.266, 18.276], [7.622, 7.125, 16.275], [5.318, 2.593, 14.378], [2.762, 4.138, 15.731], [8.87, 10.11, 14.279], [8.519, 7.525, 14.469], [6.287, 0.528, 17.611], [5.609, 6.74, 14.491], [6.63, 4.36, 13.729], [3.616, 0.643, 17.726], [7.689, 0.202, 16.024], [6.617, 8.941, 16.122], [2.02, 3.78, 11.981], [8.1, 5.189, 16.091], [2.976, 7.727, 19.503], [2.675, 8.882, 12.58], [1.317, 9.429, 16.423], [1.014, 0.747, 18.13], [5.723, 8.783, 14.225]]}, "structure_after_r2SCAN": {"cell_angstrom": [10.5, 10.5, 29.0], "elements": "O O Si O O Si O O O O Si Si O Si O O Si Si Si O Si O O O Si Si O O O O Si Si O O O O Si O O O O O Si O Si Si O Si O O O O Si O O O O O O O O Si O Si Si Si O O Si O O O O O Hf O O O O O O Hf Hf Hf Hf O Hf Hf O O O O O O O Hf O Hf O O O O O O Hf O Hf Hf O O Hf O Hf O O O O O Hf Hf Hf O O Hf O O O Hf O O O Hf Hf O O Hf O O O O Hf Hf O O In Sc Sc Sc In O O O O O O Sc O O O In O O O In", "tags": "10011100110111100111001010010100011010000001010000110001011001111111010121122121211112211111222221211221122211222122111111112222111221221211222211111111111111111111", "positions_angstrom": [[4.367, 4.412, 13.941], [4.109, 6.675, 7.5], [1.584, 4.051, 8.023], [9.205, 8.512, 11.778], [5.35, 6.02, 11.839], [0.951, 4.755, 12.375], [2.352, 7.379, 5.747], [8.678, 5.124, 7.64], [3.034, 1.964, 10.112], [8.912, 3.244, 9.707], [1.629, 8.667, 6.468], [5.393, 5.601, 13.448], [2.12, 0.324, 14.158], [1.458, 9.044, 9.585], [6.544, 9.709, 12.332], [1.655, 8.47, 8.094], [7.398, 9.168, 8.556], [3.262, 9.941, 13.496], [9.28, 9.782, 10.758], [4.174, 9.42, 14.801], [3.836, 0.393, 6.325], [2.869, 3.189, 7.555], [1.394, 7.89, 10.709], [0.127, 3.354, 7.859], [1.684, 7.659, 12.275], [7.943, 5.652, 6.276], [7.91, 9.407, 5.456], [10.1, 4.964, 11.372], [6.96, 10.434, 7.636], [2.747, 9.949, 9.919], [5.672, 6.67, 7.92], [6.789, 10.482, 6.016], [5.194, 10.15, 5.775], [10.532, 9.796, 9.723], [4.192, 0.402, 12.599], [5.534, 3.272, 6.682], [9.499, 8.433, 13.372], [0.074, 8.82, 5.98], [6.182, 8.06, 8.616], [6.534, 6.389, 6.589], [7.602, 4.289, 5.404], [2.514, 9.981, 6.073], [3.943, 3.288, 6.326], [5.21, 0.441, 10.241], [9.007, 8.393, 6.182], [5.611, 0.434, 11.815], [3.984, 0.674, 7.931], [2.973, 6.073, 6.494], [8.116, 2.613, 7.307], [3.692, 1.853, 5.571], [8.692, 3.17, 12.443], [1.972, 4.339, 9.572], [9.042, 3.619, 8.155], [3.614, 4.779, 5.672], [7.008, 1.477, 5.371], [1.906, 6.078, 12.38], [8.846, 6.849, 5.629], [0.331, 4.55, 13.841], [7.308, 4.749, 10.916], [8.65, 8.45, 7.781], [5.913, 5.393, 8.888], [3.754, 0.648, 9.528], [9.322, 0.638, 11.593], [8.756, 4.042, 11.081], [2.93, 3.497, 10.582], [5.753, 5.058, 10.536], [0.585, 8.091, 13.397], [4.49, 4.012, 10.598], [7.038, 2.917, 6.141], [7.891, 9.705, 9.951], [1.665, 5.462, 7.245], [6.39, 1.802, 12.302], [1.44, 5.818, 23.384], [7.84, 9.502, 19.343], [1.033, 2.491, 18.243], [9.08, 7.56, 21.375], [6.36, 0.564, 21.57], [7.45, 7.3, 18.105], [9.124, 2.308, 23.33], [4.735, 5.753, 19.698], [1.434, 2.319, 23.389], [2.804, 0.674, 16.022], [3.318, 7.595, 15.991], [9.038, 7.75, 19.316], [11.258, 5.791, 17.784], [1.433, 9.321, 23.39], [7.832, 4.059, 22.957], [6.342, 9.068, 18.012], [10.306, 9.282, 19.606], [4.423, 3.75, 17.407], [2.003, 4.46, 18.567], [10.343, 6.137, 19.547], [9.08, 4.057, 21.372], [9.124, 9.305, 23.335], [6.359, 4.064, 21.567], [2.582, 7.57, 22.961], [1.109, 0.566, 21.573], [8.619, 3.157, 16.712], [3.83, 7.576, 21.374], [2.324, 5.84, 15.883], [8.89, 2.194, 14.904], [9.08, 0.556, 21.377], [6.359, 7.567, 21.569], [7.621, 2.628, 18.468], [3.799, 3.995, 19.299], [1.107, 7.569, 21.574], [5.244, 2.315, 21.856], [7.83, 7.56, 22.96], [1.876, 2.478, 16.304], [4.295, 2.005, 15.349], [2.58, 0.569, 22.964], [9.129, 5.804, 23.33], [10.495, 2.314, 21.858], [10.217, 2.07, 19.71], [6.683, 2.312, 23.384], [3.875, 9.321, 23.334], [10.316, 3.979, 17.447], [9.534, 1.179, 17.336], [5.702, 2.138, 17.552], [8.619, 0.94, 19.171], [8.274, 1.259, 13.114], [6.827, 0.694, 14.583], [2.218, 7.216, 17.968], [3.44, 0.479, 19.341], [3.831, 4.067, 21.371], [3.88, 5.819, 23.325], [3.878, 2.322, 23.333], [10.497, 5.813, 21.858], [2.535, 2.283, 19.582], [2.526, 9.251, 19.543], [4.74, 7.894, 17.302], [10.493, 9.316, 21.861], [7.829, 0.559, 22.961], [5.121, 9.376, 19.648], [6.687, 5.813, 23.381], [5.247, 5.816, 21.852], [5.075, 2.265, 19.566], [1.109, 4.064, 21.573], [6.678, 3.067, 16.054], [10.021, 7.576, 17.35], [2.585, 4.067, 22.959], [5.243, 9.316, 21.86], [6.682, 9.312, 23.388], [3.83, 0.573, 21.378], [8.816, 4.792, 13.971], [1.182, 9.072, 18.105], [8.353, 7.083, 16.26], [5.778, 2.694, 14.283], [3.161, 3.966, 15.625], [9.116, 9.864, 14.093], [8.69, 7.224, 14.128], [7.0, 0.427, 17.472], [5.164, 6.971, 14.342], [6.756, 4.735, 13.737], [4.369, 0.509, 17.509], [8.292, 0.211, 15.853], [7.254, 8.817, 15.983], [2.034, 3.594, 11.949], [8.541, 5.121, 16.012], [3.813, 7.574, 19.288], [2.964, 8.556, 12.707], [2.114, 9.122, 16.242], [1.757, 0.545, 17.899], [6.146, 8.949, 14.21]]}, "run_times": ["melt and quench of 2 cells with the learned potential PET-MAD, 64 runs (164 atoms): 2,557 to 7,213 s each on 4 vCPUs (AMD EPYC, Intel Xeon).", "r²SCAN relaxation, 128 runs (164 atoms): 101 to 719 s each on 16 vCPUs (AMD EPYC, Intel Xeon).", "HSE06 single point, 4 runs (164 atoms): 594 to 761 s each on 16 vCPUs (AMD EPYC, Intel Xeon)."]}